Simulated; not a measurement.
{"formula": "K3Co2F7", "space_group": "C2", "property": "magnetic ordering temperature, exchange couplings and magnons", "method": {"name": "r²SCAN+U (U = 2.3 eV on Co) fit to collinear orders' energies, with a classical Monte Carlo", "program": "The DFT code and UppASD 6.0.2", "known_error": "On oxides and fluorides with a U it was mostly too low, and came within a quarter of the measured ordering temperature for 7 of 9 in our first test but only 1 of 11 in a second, where it gave 0.1 to 2 times the measured one, and it was far too high for a ferromagnetic iodide."}, "notes": ["The couplings are from the energies of collinear orders, with the relaxed crystal held. 25 runs were made, in cells of up to 48 atoms. The k-meshes have 16 to 32 points.", "The Curie–Weiss temperature is much rougher than an ordering temperature, and can have the wrong sign where couplings compete.", "A coupling's neighbours are the number of such pairs that an atom of its first site has, on average.", "With the same couplings, quantum spins S would have mean-field and Curie–Weiss temperatures (S + 1)/S times as large as these classical ones.", "With a U the couplings and magnons may still be too strong. Classical spins order too low, which can hide that in the temperature.", "The remaining notes are on the crystal's structure and ground state.", "In our tests on five chlorides and bromides, the gap in r²SCAN with a U was up to 1.5 eV too narrow. We have tested no fluoride, whose gap may be several eV too narrow.", "r²SCAN+U can choose the wrong magnetic order, or give one to a crystal that really has none.", "With a U, an order of the d orbitals can distort a crystal far more than it really does."], "caution": "Some of these results are doubtful; see the notes after them.", "values": {"neel_temperature_K": 84, "mean_field_temperature_K": 159, "curie_weiss_temperature_K": -168, "model_keeps_the_order": true, "magnon_bandwidth_meV": 27, "fastest_magnon_speed_km_per_s": 11, "mean_spins_with_what_they_induce_μB": {"Co": 3.0}, "chief_couplings": [{"pair": "Co–Co", "distance_Å": 4.07, "neighbours": 4, "spins": "opposed", "J_meV": -8.8}, {"pair": "Co–Co", "distance_Å": 4.09, "neighbours": 1, "spins": "opposed", "J_meV": -7.2}, {"pair": "Co–Co", "distance_Å": 5.76, "neighbours": 8, "spins": "parallel", "J_meV": {"from": -0.18, "to": -0.12}}]}, "structure": {"cell": {"a": 21.519, "b": 4.065, "c": 4.065, "beta": 100.87}, "sites": [["K", "2a", 0, 0, 0], ["K", "4c", 0.1844, 0.0068, 0.1819], ["Co", "4c", 0.0967, 0.5039, 0.5972], ["F", "2b", 0, 0.5075, 0.5], ["F", "4c", 0.0951, 0.0037, 0.5958], ["F", "4c", 0.0951, 0.5034, 0.096], ["F", "4c", 0.1923, 0.5004, 0.6957]], "relaxed_in": "r²SCAN+U (U = 2.3 eV on Co)", "starting_structure": "a calculated one from the Materials Project"}, "ground_state": {"method": "r²SCAN+U", "program": "dft", "energy_above_hull_meV_per_atom": 0, "magnetic_order": "antiferromagnetic"}, "notes_on_the_results": {"notes": ["They are fitted to E = −Σ J e·e over pairs of unit vectors, so a positive J favours parallel spins. There are 16 couplings, out to 7.1 Å, which take in those of longer bonds. Of the couplings, 3 are too small to tell from none, and taken as none. The fit misses the energies by 0.05 meV per spin, where those energies span 42 meV per spin.", "All of one atom's couplings add up to: Co +41.1 meV. In such a sum each counts as positive where it favours this order. In the model, parallel spins lie 42 meV per spin above this order, with the structure held.", "In the model this order is stable against every small turn, so no spiral, canting or other order lies lower.", "In one direction its order has next to no stiffness, since its layers or chains are hardly coupled or since couplings cancel, and a lone layer or chain of such spins never quite orders. So the Monte Carlo's figure is only an estimate: the temperature at which the order spreads across the finite sample that was simulated, or across one of its layers. Whether and where the real crystal orders would depend on its anisotropy and on quantum fluctuations, which are left out.", "The magnons are from linear spin-wave theory without anisotropy. The long waves' speed in the slowest direction couldn't be settled.", "The remaining notes are on the crystal's structure and ground state.", "The crystal's structure is within 0.1 Å of space group I4/mmm.", "The crystal's relaxation began in space group I4/mmm with 12 atoms in the primitive cell, and didn't keep that symmetry."]}, "run_times": {"this_property": ["r²SCAN+U single point, 25 runs (spin-polarised): from 11 s (24 atoms, 32 k-points) to 62 s (48 atoms, 18 k-points) on 16 vCPUs (AMD EPYC), summing to 15 min.", "UppASD, classical Heisenberg Monte Carlo temperature scan with the model's ground state and spin waves (4 spins and 26 couplings per cell, supercells of some thousands of spins): 28 s on 16 vCPUs (Intel Xeon).", "Together these used 4.2 vCPU-hours."]}}